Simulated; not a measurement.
{"formula": "Cs2W3O9(TeO3)", "space_group": "P6_3", "property": "relaxed structure and ground state", "method": {"name": "AM05", "program": "VASP 6.6.1", "in_general": "The crystal is relaxed with density functional theory in VASP, a plane-wave PAW code, using AM05, a GGA functional, with spin. DFT starts from a learned potential's guess (PET-MAD or PET-OMat) where that lies near the starting structure, and from the starting structure too where the guess goes far. A few collinear magnetic orders are tried wherever a moment survives, and the relaxation keeps the starting symmetry unless such an order lowers it. All this is at 0 K, for perfectly ordered crystals, without zero-point energy, spin–orbit coupling, a Hubbard U or long-range dispersion forces. VASP gives the energies, forces and stresses, and our own optimiser moves the atoms and the cell, with the stress corrected for the finite cutoff."}, "structure": {"cell": {"a": 7.349, "c": 12.679}, "sites": [["Cs", "2b", "1/3", "2/3", 0], ["Cs", "2b", "1/3", "2/3", 0.3681], ["W", "6c", 0.1487, 0.3374, 0.6693], ["Te", "2a", 0, 0, 0.436], ["O", "6c", 0.0912, 0.5488, 0.6349], ["O", "6c", 0.1207, 0.2461, 0.1763], ["O", "6c", 0.1282, 0.865, 0.5067], ["O", "6c", 0.191, 0.3817, 0.8052]], "relaxed_in": "AM05", "starting_structure": "a measured one from the Crystallography Open Database", "before_relaxation": {"space_group": "P6_3", "cell": {"a": 7.328, "c": 12.408}, "sites": [["Cs", "2b", "1/3", "2/3", 0], ["Cs", "2b", "1/3", "2/3", 0.3569], ["W", "6c", 0.1459, 0.3387, 0.6635], ["Te", "2a", 0, 0, 0.4269], ["O", "6c", 0.0883, 0.5483, 0.6253], ["O", "6c", 0.1226, 0.2493, 0.1731], ["O", "6c", 0.1284, 0.8664, 0.4988], ["O", "6c", 0.1942, 0.39, 0.8012]]}}, "values": {"volume_Å3_per_atom": 16.47, "density_g_per_cm3": 6.37, "band_gap_eV": 2.84, "least_direct_gap_eV": 2.84, "magnetic_order": "none"}, "measured": ["Measured at an unlisted temperature: a = 7.328 Å and c = 12.408 Å (Zhao et al., Crystal Growth & Design, 2015; COD 4513481). The relaxed volume is 2.8% larger. In the measured cell, the relaxed fractional coordinates put every atom within 0.08 Å of its measured place."], "notes_on_the_results": {"notes": ["Relaxed Cs₂W₃O₉(TeO₃): space group P6_3, 36 atoms in the primitive cell, 16.47 Å³ per atom, 6.37 g/cm³", "Neighbours: Cs1 has 15 O at 3.06 to 3.73 Å. Cs2 has 15 O (3 at 3.11 and 12 at 3.62 to 3.77 Å) [3 more O at 4.01 Å]. W has 6 O at 1.75 to 2.12 Å [WO₆ octahedron, uneven bonds, angles 80 to 100°]. Te has 3 O at 1.90 Å [TeO₃ trigonal pyramid]. O1 has 2 W at 1.85 and 2.01 Å (140° apart) and 1 Cs at 3.20 Å. O2 has 2 W at 1.84 and 2.01 Å (150° apart) and 2 Cs at 3.49 and 3.62 Å. O3 has 1 Te at 1.90 Å, 1 W at 2.12 Å (Te–O–W 131°) and 3 Cs (1 at 3.11, 1 at 3.68 and 1 at 3.73 Å). O4 has 1 W at 1.75 Å and 3 Cs (1 at 3.06 and 2 at 3.77 Å). The shortest W–W distance is 3.64 Å.", "Elemental O couldn't be calculated in AM05, so there is no formation energy.", "Magnetism: no moments survive from a start with parallel spins.", "Band gap (AM05): 2.84 eV, direct, at K. The conduction bands are as low at H, to within 0.01 eV."]}, "run_times": {"this_calculation": ["The learned potential PET-MAD, first guess at the structure, which DFT may not use (36 atoms): 14 s on 4 vCPUs (Intel Xeon).", "VASP, AM05 single point (36 atoms, 18 k-points, spin-polarised, light settings): 67 min on 32 vCPUs (AMD EPYC).", "The learned potential PET-OMat, finite-difference Hessian to precondition DFT's relaxation, 3 runs (36 atoms): 10 to 18 s each on 4 vCPUs (Intel Xeon), summing to 42 s.", "VASP, AM05 relaxation, 3 runs (36 atoms): from 9.9 min (18 k-points, 3 steps) to 11 min (48 k-points, 3 steps) on 32 vCPUs, summing to 31 min.", "VASP, AM05 single point with band energies (36 atoms, 18 k-points, bands at 41 k-points): 9.3 min on 32 vCPUs (Intel Xeon).", "Together these used 57 vCPU-hours."]}}